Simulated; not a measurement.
{"formula": "CaMnCoAs2", "space_group": "Cm", "property": "magnetic ordering temperature, exchange couplings and magnons", "method": {"name": "r²SCAN linear response, with a classical Monte Carlo", "program": "The DFT code and UppASD 6.0.2"}, "notes": ["These values belong to the calculated collinear order, which may well not be the real one, and another order would have others.", "The spins are turned slightly, with all the electrons free to relax, and the energy is mapped on E = −Σ J e·e over pairs of unit vectors, so a positive J favours parallel spins.", "The Curie–Weiss temperature is much rougher than an ordering temperature, and can have the wrong sign where couplings compete.", "A coupling's neighbours are the number of such pairs that an atom of its first site has, on average.", "The remaining notes are on the crystal's structure and ground state.", "r²SCAN puts the magnetic metals Cr, Fe and Co too low in energy beside many of their compounds, so one that has been made can seem unstable, most of all where that element is among its competing phases.", "r²SCAN can give a metal moments that are too large, or that the real one lacks, and can choose the wrong order."], "caution": "Some of these results are doubtful; see the notes after them.", "structure": {"cell": {"a": 13.043, "b": 3.945, "c": 3.905, "beta": 91.89}, "sites": [["Ca", "2a", 0, 0, 0], ["Mn", "2a", 0.2843, 0, 0.9746], ["Co", "2a", 0.7861, 0, 0.5021], ["As", "2a", 0.4052, 0, 0.4834], ["As", "2a", 0.6736, 0, 0.9953]], "relaxed_in": "r²SCAN", "starting_structure": "a calculated one from the Alexandria database"}, "values": {"neel_temperature_K": 466, "mean_field_temperature_K": 735, "curie_weiss_temperature_K": -291, "model_keeps_the_order": true, "magnon_bandwidth_meV": 173, "fastest_magnon_speed_km_per_s": 41, "mean_spins_with_what_they_induce_μB": {"Mn": 3.86, "Co": 2.01}, "chief_couplings": [{"pair": "Mn–Co", "distance_Å": 2.7, "neighbours": 2, "spins": "parallel", "J_meV": 20.9}, {"pair": "Mn–Co", "distance_Å": 2.85, "neighbours": 2, "spins": "opposed", "J_meV": -43.7}, {"pair": "Mn–Co", "distance_Å": 6.28, "neighbours": 2, "spins": "parallel", "J_meV": 5.1}, {"pair": "Mn–Mn", "distance_Å": 3.91, "neighbours": 2, "spins": "opposed", "J_meV": -15.9}, {"pair": "Mn–Mn", "distance_Å": 3.95, "neighbours": 2, "spins": "parallel", "J_meV": -4.7}, {"pair": "Mn–Mn", "distance_Å": 5.55, "neighbours": 4, "spins": "opposed", "J_meV": -14.5}, {"pair": "Mn–Mn", "distance_Å": 7.75, "neighbours": 4, "spins": "parallel", "J_meV": 3.3}, {"pair": "Mn–Mn", "distance_Å": 7.89, "neighbours": 2, "spins": "parallel", "J_meV": 8.6}, {"pair": "Co–Co", "distance_Å": 3.91, "neighbours": 2, "spins": "opposed", "J_meV": -0.9}, {"pair": "Co–Co", "distance_Å": 3.95, "neighbours": 2, "spins": "parallel", "J_meV": -0.8}]}, "ground_state": {"method": "r²SCAN", "program": "dft", "energy_above_hull_meV_per_atom": 85, "magnetic_order": "antiferromagnetic"}, "notes_on_the_results": {"notes": ["In this calculation it is a metal.", "All of one atom's couplings add up to: Mn +229, Co +135 meV. In such a sum each counts as positive where it favours this order. The model fades them out between 12 and 24 Å, and each sum is of the faded ones, though the chief couplings are given whole. In the model, parallel spins lie 124 meV per spin above this order, with the structure held.", "In the model this order is stable against every small turn, so no spiral, canting or other order lies lower.", "In one direction its order has next to no stiffness, since its layers or chains are hardly coupled or since couplings cancel, and a lone layer or chain of such spins never quite orders. So the Monte Carlo's figure is only an estimate: the temperature at which the order spreads across the finite sample that was simulated, or across one of its layers. Whether and where the real crystal orders would depend on its anisotropy and on quantum fluctuations, which are left out.", "The magnons are from linear spin-wave theory without anisotropy. The long waves' speed in the slowest direction couldn't be settled. The higher magnons would be broadened by the electrons' spin flips.", "The response is on a k-mesh of 525 points, with a smearing of 0.1 eV.", "A metal's distant couplings converge slowly. In our test on 142 metals of up to 16 atoms, by the force theorem, a k-mesh 1.5 times as fine, with the couplings faded out by 36 Å, changed the mean-field temperature by a median 1%. It changed those stiffnesses and magnon speeds that we would give as values by a median 3%, and one in ten by over 14%, and it reversed the order's stability against small turns in 9 of the metals.", "The remaining notes are on the crystal's structure and ground state.", "The crystal's relaxation began in space group I-4m2 with 5 atoms in the primitive cell, and didn't keep that symmetry."]}, "run_times": {"this_property": ["r²SCAN single point (10 atoms, 80 k-points, spin-polarised, light settings): 24 s on 4 vCPUs (AMD EPYC).", "r²SCAN single point with exchange couplings (10 atoms, 525 k-points, spin-polarised): 16 min on 16 vCPUs (Intel Xeon).", "UppASD, classical Heisenberg Monte Carlo temperature scan with the model's ground state and spin waves (4 spins and 2,332 couplings per cell, supercells of some thousands of spins): 6.1 min on 4 vCPUs (AMD EPYC).", "Together these used 4.6 vCPU-hours."]}}